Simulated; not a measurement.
{"formula": "CoSi", "space_group": "P2_13", "property": "dilute substitutional solute", "of": {"solute": "La"}, "method": {"name": "r²SCAN supercell, relaxed in a fixed cell and corrected for its strain", "program": "dft", "known_error": "In pure non-magnetic metals, plain r²SCAN missed 22 measured heats of solution by 0.13 eV on average and up to 0.5, 32 changes of volume by 0.6 Å³ and up to 3.8, with transition metals' the worst, and 18 bindings with a vacancy by 0.07 eV and up to 0.2, and all three heats at saturation were 0.3 to 0.7 eV too high; no compound was checked."}, "notes": ["One atom of La took the place of one of Si or Co in a supercell of 72 atoms that repeats every 9.8 Å, and the atoms were relaxed in the fixed cell. Each of two unlike sites was calculated.", "No site between the atoms was calculated. Each relaxation kept its starting symmetry, so a lower form with less would have been missed. Zero-point motion and the entropy of vibrations are left out."], "caution": "Some of these results are doubtful; see the notes after them.", "structure": {"cell": {"a": 4.383}, "sites": [["Co", "4a", 0.1043, 0.1043, 0.1043], ["Si", "4a", 0.4064, 0.4064, 0.4064]], "relaxed_in": "r²SCAN", "starting_structure": "a measured one from the Crystallography Open Database"}, "values": {"replaces": "Si", "heat_of_solution_from_its_element_eV": 4.99, "chemical_potential_of_the_replaced_atom_for_that_heat_from_its_element_eV": -0.96, "heat_of_solution_at_saturation_eV": 6.38, "change_of_volume_Å3_per_solute_atom": 19.6}, "ground_state": {"method": "r²SCAN", "program": "dft", "energy_above_hull_meV_per_atom": 0, "magnetic_order": "none"}, "notes_on_the_results": {"notes": ["Its heat of solution on Si is 4.99 eV, counted from double hcp La (space group P6_3/mmc). That is for the growth of the host that favours the solute most, with a chemical potential, counted from the element at 0 K, of −0.96 eV for Si, in equilibrium with elemental Co. It would be 7.13 eV on Co, in the growth that favours each. At saturation the heat on Si is 6.38 eV, with chemical potentials, counted from the elements at 0 K, of −1.35 eV for La and −0.92 eV for Si, in equilibrium with solid LaCo₂Si₂ from the Materials Project and solid LaCo₉Si₄ from the Materials Project. The higher that is, the less dissolves.", "Relaxing moves the nearest atoms: 7 Co by 0.17 Å outwards on average; 6 Si by 0.12 Å outwards on average. By the cell's stress and the host's bulk modulus, each atom of La would swell the crystal by 19.6 Å³, or 186% of a mean atom's volume. For the fixed cell's strain, 0.26 eV has been taken off its energy there. For so large a misfit, larger cells changed the heats by up to 0.2 eV in our tests. No moment was put on the solute.", "The remaining notes are on the crystal's structure and ground state.", "Learned potentials relaxed some other structures of this formula and put them higher, and DFT didn't calculate them, so one may still be lower."]}, "run_times": {"this_property": ["Choice of a supercell: 2 s on 16 vCPUs (AMD EPYC).", "r²SCAN single point, 3 runs (8 atoms, 1,944 k-points): 4 s each on one H100 GPU, summing to 11 s.", "r²SCAN single point, 4 runs (72 atoms): from 2.4 min (3×3×3 k-mesh, spin-polarised) to 8.6 min (6×6×6 k-mesh) on 16 vCPUs, summing to 19 min.", "r²SCAN relaxation in a fixed cell, 4 runs (72 atoms, 3×3×3 k-mesh): from 82 s (4 steps) to 2.4 min (7 steps) on 16 vCPUs (AMD EPYC), summing to 7.6 min.", "Together these used 7.2 vCPU-hours and 11 s of an H100.", "Its runs, timed or not, include those on the perfect crystal, but not any shared ones behind its elements' energies and its competing phases."]}}